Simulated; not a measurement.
{"conductor": "CoSi (B20)", "boundary": "(110) twin boundary", "disorientation_deg": 90, "series": ["The resistance of grain boundaries in CoSi (B20): twins by 180° on planes through [001]", "The resistance of grain boundaries in CoSi (B20): twins by 180° on planes through [1-10]", "The resistance of the (110) twin boundary in cubic conductors"], "method": "Landauer transmission at zero bias between two semi-infinite perfect crystals, from plane-wave PAW DFT in our DFT code, in r²SCAN, PBEsol and LDA, all on one structure. The junction's potential comes from a slab of 350 atoms, with about 25 Å or more of each crystal, k-points that span 57 Å or more, Fermi–Dirac occupations at 300 K and no search for lower electronic states. Each crystal's potential comes from a bulk run of its own. The plane waves fade out smoothly around 510 eV in r²SCAN, 390 eV in PBEsol and 510 eV in LDA. The conductance per area, G, is averaged over the electrons' energies at 300 K, with the atoms at rest, and is summed over 751 inequivalent k-points in r²SCAN, which the program refined. With G₁ and G₂ the perfect crystals' ballistic conductances, the specific resistance is 1/G − (1/G₁ + 1/G₂)/2, a formula that takes the arriving electrons' directions to be randomised. G is both spins' sum, as if they mixed freely in the crystals. 1 fΩ m² is 10⁻¹⁵ Ω m². In r²SCAN, PBEsol and LDA we left out the program's second self-consistent run, at 300 K and on refined k-points.", "structure_found_by": "The clean boundary is flat, ordered and at 0 K. 4,285 trials on interatomic potentials, ranked by the learned potential PET-MAD, proposed its forms, at the crystal's own composition. r²SCAN relaxed the best in a periodic bicrystal, whose boundaries are about 12 Å apart, and this is the lowest that ended soundly, or the simplest that ties with it. It was then set between two perfect crystals at r²SCAN's lattice, which were held at the offset of that bicrystal's grains, and r²SCAN relaxed the 19 Å between them again, in a slab with about 7 Å or more of each.", "tests": "On 15 ordered grain boundaries in 11 conductors, 25 Å of each crystal in the slab changed the resistance by at most 0.5%. Relaxing a region about 10 Å thicker around each of those boundaries changed its resistance by at most 2%. As a second code, SIESTA with TBtrans repeated 200 of our smaller ordered boundaries in PBEsol, on the same structures and by the same formula. Of those, 95 had a guest, and 183 were drawn at random. It gave no result on 2 more. Our DFT code's whole resistance differed from SIESTA's by a median 1.3%, and by at most 20%.", "lab_check": "We found no usable measurement of the resistance of a boundary or fault in such a compound. On elemental metals' clean boundaries this method missed its lab check, as in earlier studies, since real polycrystals resisted up to several times as much.", "doubts": ["Some of these results are doubtful; see the notes after them."], "results": {"r²SCAN": {"specific_resistance_fOhm_m2": 44.1, "conductance_per_fOhm_m2": 0.01688, "perfect_crystal's_ballistic_conductance_per_fOhm_m2": 0.0661, "percent_of_channels_reflected": 74.5, "specific_resistance_by_spin_fOhm_m2": {"up": 31.6, "down": 827}, "program's_estimate_of_the_k_sum's_error_in_the_conductance_percent": 0.9}, "PBEsol": {"specific_resistance_fOhm_m2": 17.4, "conductance_per_fOhm_m2": 0.03265, "perfect_crystal's_ballistic_conductance_per_fOhm_m2": 0.0755, "percent_of_channels_reflected": 56.8, "specific_resistance_by_spin_fOhm_m2": {"up": 21.9, "down": 59.8}, "program's_estimate_of_the_k_sum's_error_in_the_conductance_percent": 0.9}, "LDA": {"specific_resistance_fOhm_m2": 20.4, "conductance_per_fOhm_m2": 0.0302, "perfect_crystal's_ballistic_conductance_per_fOhm_m2": 0.0786, "percent_of_channels_reflected": 61.6, "specific_resistance_by_spin_fOhm_m2": {"up": 33.2, "down": 49.0}, "program's_estimate_of_the_k_sum's_error_in_the_conductance_percent": 0.7}}, "range_across_methods_as_percent_of_their_mean": 97.9, "resistivity_that_one_such_boundary_across_a_line_every_10_nm_would_add_uOhm_cm": {"r²SCAN": 441, "PBEsol": 174, "LDA": 204}, "copper_calculated_likewise": {"boundary": "Σ5 (210)[001] symmetric tilt boundary", "specific_resistance_fOhm_m2": {"r²SCAN": 0.142, "PBEsol": 0.14, "LAK": 0.146}, "this_boundary's_over_that": {"r²SCAN": 310, "PBEsol": 120}}, "the_boundary": {"about": "In r²SCAN, for the clean boundary in the periodic bicrystal. A bond joins unlike atoms within 2.99 Å. An atom is disturbed if its neighbours lie, as a root mean square, over a tenth of the shortest bond from their places in either grain.", "lattice_constants_A": [4.382, 4.382, 4.382], "energy_J_m2": 0.925, "excess_volume_A3_per_A2": 0.42, "repeat's_area_A2": 54.3, "the_boundary's_plane_is": "no mirror or glide plane", "disturbed_atoms_per_nm2": 47.9, "net_bonds_missing_per_nm2": 12.9, "shortest_distances_A": {"bicrystal": {"Co–Co": 2.61, "Co–Si": 2.15, "Si–Si": 2.6}, "bulk": {"Co–Co": 2.7, "Co–Si": 2.29, "Si–Si": 2.71}}}, "its_electrons": {"method": "r²SCAN", "percent_reflected_at_0.15_eV_below_the_Fermi_level_at_it_and_0.15_eV_above": [82, 57, 38], "least_and_most_Bader_charge_e": {"between_the_crystals": {"Co": [-0.73, -0.32], "Si": [0.27, 0.68]}, "in_the_lower_crystal": {"Si": 0.53, "Co": -0.53}}, "least_and_most_moment_muB": {"Co": [-0.39, 0.79], "Si": [-0.04, 0.0]}}, "structure": {"repeat_in_the_plane_A": [[8.7648, 0.0, 0.0], [0.0, 6.1976, 0.0]], "lower_crystal": {"fills_the_heights_below_A": 3.167, "vectors_A": [[4.3824, 0.0, 0.0], [0.0, 6.1976, 0.0], [0.0, -3.0988, 3.0988]], "atoms_A": [["Co", 5.593, 2.324, 3.295], ["Co", 7.784, 0.775, 6.138], ["Co", 6.508, 2.971, 7.041], ["Co", 8.699, 3.227, 5.491], ["Si", 8.652, 2.324, 7.621], ["Si", 6.461, 3.873, 4.911], ["Si", 7.831, 1.744, 3.942], ["Si", 5.64, 1.355, 5.491]]}, "atoms_between_A": [["Co", 5.594, 2.323, 3.295], ["Co", 1.209, 2.323, 3.294], ["Co", 6.509, 6.069, 3.944], ["Co", 2.124, 6.069, 3.944], ["Si", 7.831, 1.744, 3.942], ["Si", 3.449, 1.743, 3.941], ["Si", 8.652, 5.425, 4.522], ["Si", 4.272, 5.423, 4.52], ["Si", 6.461, 3.874, 4.911], ["Si", 2.075, 3.874, 4.907], ["Co", 8.696, 3.23, 5.489], ["Si", 5.642, 1.354, 5.491], ["Co", 4.319, 3.226, 5.489], ["Si", 1.257, 1.356, 5.491], ["Co", 7.783, 0.776, 6.153], ["Co", 3.4, 0.772, 6.138], ["Co", 1.204, 5.426, 6.401], ["Co", 5.6, 5.424, 6.396], ["Si", 3.447, 4.842, 7.015], ["Co", 2.126, 2.968, 7.031], ["Si", 7.83, 4.847, 7.038], ["Co", 6.514, 2.969, 7.051], ["Si", 8.649, 2.329, 7.612], ["Si", 4.282, 2.311, 7.613], ["Si", 2.071, 0.769, 8.017], ["Si", 6.46, 0.785, 8.03], ["Co", 4.316, 0.122, 8.578], ["Si", 5.652, 4.446, 8.578], ["Si", 1.268, 4.462, 8.593], ["Co", 8.702, 0.114, 8.639], ["Co", 3.396, 3.846, 9.18], ["Co", 7.804, 3.897, 9.276], ["Co", 1.176, 2.349, 9.454], ["Co", 5.601, 2.334, 9.521], ["Si", 3.398, 1.758, 10.086], ["Co", 2.187, 6.075, 10.169], ["Co", 6.529, 6.081, 10.177], ["Si", 7.88, 1.729, 10.22], ["Si", 4.244, 5.311, 10.612], ["Si", 8.662, 5.458, 10.765], ["Si", 2.108, 3.824, 11.127], ["Si", 6.514, 3.909, 11.147], ["Co", 4.315, 3.129, 11.664], ["Co", 0.005, 3.154, 11.709], ["Si", 5.698, 1.417, 11.785], ["Co", 5.38, 5.464, 12.435], ["Co", 7.669, 0.731, 12.479], ["Si", 3.286, 0.644, 12.479], ["Co", 1.194, 5.464, 12.524], ["Si", 0.876, 1.417, 13.175], ["Co", 6.569, 3.154, 13.25], ["Co", 2.259, 3.129, 13.295], ["Si", 0.06, 3.909, 13.812], ["Si", 4.465, 3.824, 13.832], ["Si", 6.676, 5.458, 14.194], ["Si", 2.33, 5.31, 14.347], ["Si", 7.458, 1.729, 14.739], ["Co", 0.045, 6.081, 14.782], ["Co", 4.387, 6.075, 14.789], ["Si", 3.176, 1.758, 14.873], ["Co", 0.973, 2.334, 15.438], ["Co", 5.398, 2.349, 15.504], ["Co", 7.534, 3.897, 15.683], ["Co", 3.178, 3.845, 15.779], ["Co", 6.636, 0.114, 16.32], ["Si", 5.306, 4.462, 16.366], ["Si", 0.922, 4.446, 16.381], ["Co", 2.258, 0.122, 16.381], ["Si", 0.114, 0.785, 16.929], ["Si", 4.503, 0.769, 16.942], ["Si", 6.689, 2.329, 17.347], ["Si", 2.291, 2.311, 17.346], ["Co", 0.06, 2.969, 17.908], ["Si", 7.509, 4.847, 17.921], ["Co", 4.447, 2.968, 17.928], ["Si", 3.127, 4.842, 17.944], ["Co", 5.37, 5.426, 18.558], ["Co", 0.974, 5.424, 18.563], ["Co", 3.174, 0.772, 18.821], ["Co", 7.555, 0.777, 18.806], ["Co", 2.255, 3.226, 19.47], ["Co", 6.643, 3.23, 19.47], ["Si", 0.932, 1.354, 19.468], ["Si", 5.317, 1.356, 19.468], ["Si", 0.113, 3.874, 20.048], ["Si", 4.499, 3.874, 20.052], ["Si", 2.301, 5.423, 20.439], ["Si", 6.686, 5.425, 20.437], ["Co", 0.064, 6.069, 21.015], ["Si", 3.125, 1.743, 21.018], ["Co", 4.45, 6.069, 21.014], ["Si", 7.508, 1.744, 21.017], ["Co", 0.98, 2.323, 21.664], ["Co", 5.365, 2.323, 21.665]], "upper_crystal": {"fills_the_heights_above_A": 21.792, "vectors_A": [[-4.3824, 0.0, 0.0], [0.0, -6.1976, 0.0], [0.0, 3.0988, 3.0988]], "atoms_A": [["Co", 3.172, 3.874, 15.722], ["Co", 0.98, 5.423, 18.565], ["Co", 2.257, 3.227, 19.468], ["Co", 0.066, 2.971, 17.918], ["Si", 0.113, 3.874, 20.048], ["Si", 2.304, 2.324, 17.338], ["Si", 0.933, 4.454, 16.369], ["Si", 3.125, 4.843, 17.918]]}}, "notes_on_the_results": {"doubts": ["Few or none of the search's random starts led straight to this form, so a lower one may well exist.", "In r²SCAN, PBEsol and LDA: a crystal has few channels. ", "In r²SCAN, PBEsol and LDA: the program warned of cutoff below recommended.", "In LDA: the program warned of lost moment."]}, "run_times": ["r²SCAN relaxation between two leads, in our DFT code (170 atoms): 62 s on one H200.", "transmission in our DFT code, with no result as it ran out of memory, 2 runs: 348 to 1,513 s each on one H100.", "r²SCAN transmission in our DFT code, in which at least one calculation stopped for want of memory: 336 s on 32 vCPUs (AMD EPYC).", "r²SCAN transmission in our DFT code (350 atoms): 2,472 s on one H100.", "PBEsol transmission in our DFT code (350 atoms): 1,063 s on one H100.", "LDA transmission in our DFT code, in which at least one calculation stopped for want of memory: 307 s on 32 vCPUs (AMD EPYC).", "LDA transmission in our DFT code (350 atoms): 1,344 s on one H100."]}